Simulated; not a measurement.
{"formula": "ZrMnCoSi2", "space_group": "I-4m2", "property": "orbital make-up of the electronic states", "method": {"name": "r²SCAN, with Löwdin's projections of the states", "program": "our DFT code", "known_error": "In our tests on 61 crystals, our DFT code and VASP agreed within 0.05 eV on a centre and 1 point on a share nine times in ten, but another choice of orbitals often changes a share by 10 to 60% of itself, and typically moves a centre by 0.1 eV, or by 0.3 for an early metal's d and 0.7 for a metal's p."}, "notes": ["Our DFT code projects the states on free atoms' orbitals, made orthogonal by Löwdin's method, and our own script averages over energy, so counts and shares are approximate.", "A shell's centre is the mean energy of the middle 80% of its filled states, over all its element's atoms, and its marks are the means around their 10% and 90% points. Its count includes its share of the bonds, so a formally empty shell has one too.", "Energies are from the Fermi level, and states are counted down to −12 eV, or −17 for Zr 4d and Si 3p. A shell may have gaps between its marks, so its centre is a mean and needn't be a level. Weight in a distant band can pull a mark far out, and the centre too.", "Densities of states are of both spins, and are converged to about 5%, except beside narrow peaks and in dips. Those at the Fermi level are averaged over about 0.1 eV, so beside a steep edge they take in its tail.", "The rest of the states lies in shells that aren't named, such as most elements' outer s, or in no orbital, as between the atoms. Most metals' empty p shells aren't projected on, so their neighbours' counts and shares take in part of that weight.", "The remaining notes are on the crystal's structure and ground state.", "r²SCAN puts the magnetic metals Cr, Fe and Co too low in energy beside many of their compounds, so one that has been made can seem unstable, most of all where that element is among its competing phases.", "r²SCAN can give a metal moments that are too large, or that the real one lacks, and can choose the wrong order."], "structure": {"cell": {"a": 3.74, "c": 10.275}, "sites": [["Zr", "2a", 0, 0, 0], ["Mn", "2c", 0, 0.5, 0.25], ["Co", "2d", 0, 0.5, 0.75], ["Si", "4e", 0, 0, 0.3871]], "relaxed_in": "r²SCAN", "starting_structure": "a calculated one from the Open Quantum Materials Database"}, "values": {"filled_shells": {"Zr 4d": {"electrons_per_atom": 3.2, "centre_eV": -2.68, "lower_mark_eV": -7.1, "upper_mark_eV": -0.6}, "Mn 3d": {"electrons_per_atom": 5.8, "centre_eV": -2.99, "lower_mark_eV": -5.0, "upper_mark_eV": -1.1}, "Co 3d": {"electrons_per_atom": 7.9, "centre_eV": -2.34, "lower_mark_eV": -4.2, "upper_mark_eV": -0.8}, "Si 3p": {"electrons_per_atom": 3.1, "centre_eV": -4.07, "lower_mark_eV": -7.1, "upper_mark_eV": -1.6}}, "states_at_the_fermi_level_per_eV_per_atom": 0.34, "mean_states_per_eV_per_atom_in_ranges_from_the_fermi_level": {"−1.5 to 0 eV": 0.62, "−0.3 to 0 eV": 0.4, "0 to 0.3 eV": 0.41, "0 to 1.5 eV": 0.64}, "shares_at_the_fermi_level_percent": {"Zr 4d": 32, "Co 3d": 27, "Mn 3d": 21, "Si 3p": 13, "the rest": 8}, "states_at_the_fermi_level_per_eV_per_atom_of_its_element": {"Zr 4d": 0.53, "Mn 3d": 0.35, "Co 3d": 0.45, "Si 3p": 0.11}}, "ground_state": {"method": "r²SCAN", "program": "our DFT code", "energy_above_hull_meV_per_atom": 41, "magnetic_order": "ferromagnetic"}, "notes_on_the_results": {"notes": ["Within 1.5 eV of the Fermi level the density of states, per eV and atom and averaged over about 0.1 eV, is highest (1.00) at the lower end of that range. Within 1.5 eV of the Fermi level it is lowest (0.34) at the Fermi level."]}, "run_times": {"this_property": ["Our DFT code, r²SCAN single point with density of states (5 atoms, 10×10×10 k-mesh, 19×19×19 k-mesh for the density of states, spin-polarised): 44 s on 16 vCPUs (Intel Xeon)."]}}